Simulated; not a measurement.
{"formula": "Rb4CoBr6", "space_group": "Cc", "property": "magnetic ground state among collinear orders", "method": {"name": "r²SCAN+U+rVV10 (U = 2.3 eV on Co)", "program": "dft", "known_error": "On oxides and halides with a U in our tests, it told rightly whether a magnet has a net moment or is an antiferromagnet in 158 of 184, missed measured ordered moments by 0.3 μB on average, and gave an order to 10 of 11 that really have none. Its competing phases and elements may have used any of our builds. Put on one zero, their energies agreed within 0.13 meV per atom in nine of ten, but about one magnetic run in fifty ended in another state."}, "notes": ["The moments are spins alone, and a site's is that within a sphere whose radius is about 0.4 of its atom's shortest bond.", "A label such as Br2 counts that element's sites, in the structure's order.", "In our tests on five chlorides and bromides, the gap in r²SCAN with a U was up to 1.5 eV too narrow."], "caution": "Some of these results are doubtful; see the notes after them.", "values": {"magnetic_order": "antiferromagnetic", "kind_of_order_is_decided_in_this_method": true, "net_moment_μB_per_formula_unit": 0.0, "site_moments_μB": {"Co": [2.58, -2.58], "Br2": [0.04, -0.04], "Br3": [0.04, -0.04], "Br4": [0.05, -0.05], "Br6": [0.03, -0.03]}, "list_of_orders": [{"order": "spins opposed in all of the Co–Co pairs at 6.98 Å, all at 7.95 Å and half at 8.82 Å", "energy_meV_per_magnetic_atom": -0.9}, {"order": "the ground state's order (spins opposed in all of the Co–Co pairs at 6.98 Å, half at 7.95 Å and all at 8.82 Å)", "energy_meV_per_magnetic_atom": -0.9}, {"order": "spins opposed in all of the Co–Co pairs at 6.98 Å, half at 7.95 Å and none at 8.82 Å", "energy_meV_per_magnetic_atom": -0.9}, {"order": "spins opposed in all of the Co–Co pairs at 6.98 Å, none at 7.95 Å and half at 8.82 Å", "energy_meV_per_magnetic_atom": -0.9}, {"order": "parallel spins", "energy_meV_per_magnetic_atom": 0}]}, "structure": {"cell": {"a": 14.291, "b": 6.979, "c": 16.544, "beta": 100.48}, "sites": [["Rb", "4a", 0, 0.2061, 0], ["Rb", "4a", -0.0222, 0.1997, 0.3171], ["Rb", "4a", 0.1504, 0.2765, 0.7109], ["Rb", "4a", 0.323, 0.2151, 0.0767], ["Co", "4a", 0.2694, 0.2192, 0.3177], ["Br", "4a", 0.0293, 0.3035, 0.5189], ["Br", "4a", 0.15, 0.229, 0.191], ["Br", "4a", 0.1987, -0.01, 0.3966], ["Br", "4a", 0.2831, 0.515, 0.3899], ["Br", "4a", 0.3467, 0.2912, 0.6294], ["Br", "4a", 0.4303, 0.1776, 0.2888]], "relaxed_in": "r²SCAN+U+rVV10 (U = 2.3 eV on Co)", "starting_structure": "a calculated one from the Alexandria database"}, "ground_state": {"method": "r²SCAN+U+rVV10", "program": "dft", "energy_above_hull_meV_per_atom": 54}, "notes_on_the_results": {"notes": ["By their coarse meshes of k-points, the list's energies can be several meV off.", "The lowest orders that were compared lie within 1 meV per magnetic atom of each other, so in this method the crystal would order only below about 10 K, if at all, unless other pairs of spins couple more strongly.", "The crystal's relaxation moved far from the starting structure.", "Spins are opposed in all of the Co–Co pairs at 6.98 Å and in half at 7.95 Å. The spins form (110) layers 2.7 to 3.5 Å apart, two up and two down. With its spins parallel, the net moment is 3.00 μB per formula unit, which counts the spin outside the spheres too.", "This is the lowest state found from 16 collinear starts. The list's distances and energies, per Co, are from rougher runs with fewer k-points, on the structure relaxed from parallel spins. With the full k-points, and relaxed only where that promised a gain, this state lies 0.9 meV per Co below parallel spins. Relaxing this order promised next to no gain, so its structure is the one to which the parallel start relaxed. The list leaves out further states, from −0.1 up.", "The electrons with a U may settle in several states, and this is the lowest that a search found in this cell."]}}